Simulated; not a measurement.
{"conductor": "Ta (bcc)", "space_group": "Im-3m (229)", "shape": "a free-standing (100) film", "atoms_in_the_bare_cut's_repeat": "Ta3", "nominal_thickness_nm_at_r²SCAN's_lattice": 0.5, "series": ["The (100) films of Ta (bcc)"], "about": "The ballistic conductance counts the channels that are open along the current, with the atoms at rest. It's the most that this perfect periodic structure could pass, with ideal contacts, and isn't a resistivity: a real line conducts far less once it's longer than a mean free path, and roughness can scatter its surface's states most.", "method": "Plane-wave PAW DFT in VASP, in r²SCAN, PBEsol, RPBE and PBEsol+SOC, at 450 eV, with the datasets Ta_pv, about 15 Å of vacuum and no dipole correction. The structure is r²SCAN's, and in PBEsol and RPBE it's scaled evenly to that method's own bulk volume, without being relaxed again. PBEsol+SOC adds spin–orbit coupling to PBEsol's converged potential, without further self-consistency. The self-consistent run, which gives the work function, has a Gaussian smearing of 0.06 eV, and k-points that span 60 Å or more. In its fixed potential we took the bands and their slopes at 294 k-points in r²SCAN, on a mesh that is 2 times as fine near the Fermi level. Our own script then continued each level linearly across its cell of that mesh, found the chemical potential at 300 K, and averaged the number of open channels over the electrons' energies. The bulk's values are calculated likewise, along the same direction. The nominal thickness is that of a layer that holds the conductor's atoms at the bulk's mean volume for an atom. The excess energy is at 0 K, over as much of the bulk crystal as its atoms make. 1 fΩ m² is 10⁻¹⁵ Ω m², and one quantum is 77.5 µS.", "structure_found_by": "It's a flat cut through the crystal. It keeps r²SCAN's bulk lattice along its plane, in the shortest repeat. PBEsol relaxed all its atoms, both as cut and from a shaken start with no symmetry. The shaken one ended no lower, to within 4 meV, so r²SCAN then relaxed the other. Longer repeats and other packings weren't searched, so it needn't be the lowest form, and a real film might reconstruct or break up. r²SCAN's relaxation has 0.1 eV of smearing, and k-points that span 40 Å or more. With those it also tried a start with parallel moments and one with mixed signs. No moment of 0.1 μB stayed that lowers the cell by 3 meV, so the final runs start with no spin.", "tests": "Our sums gave free electrons' exact conductance within 1% in one, two and three dimensions, but they can miscount at a node or a small gap, usually upwards, unless the mesh there is very fine. Several metals' bulk conductances are within about 1% of those that a second code, our DFT code, gave by another method, and CoSi's and CuAl2's within 3%. A finer mesh moved most tested bulks' by at most about 1%. In seven films, of Cu, Ru, Mo, NiAl, MoP, CoSi and NbAs, a cutoff of 600 eV, 5 Å more vacuum, denser k-points or a finer mesh for the bands moved r²SCAN's conductance by at most 1.1%, its excess energy by 0.4% and its work function by 0.03 eV (0.7%). ", "lab_check": "The conductance hasn't been checked against measurements. The work functions missed our check, on 24 clean faces of ten elements, in films of 1.5 nm or more, against Derry, Kern and Worth's recommended values (as arXiv:1902.07811 quotes them). On average r²SCAN's were 0.28 eV (5.9%) off, PBEsol's 0.20 eV (4.2%) and RPBE's 0.41 eV (8.7%), mostly too low, where our mark was 5%. Their changes between faces were 38 to 43% off, against a mark of 35%, though about 89% had the right sign.", "results": {"r²SCAN": {"ballistic_conductance_along": {"[001]": {"in_quanta_of_2e2_over_h_per_nm_of_width": 7.06, "per_area_of_the_cross_section_per_fOhm_m2": 1.1, "the_bulk's_per_fOhm_m2": 1.76, "over_the_bulk's": 0.626, "quanta_with_the_chemical_potential_shifted_by_eV": {"-0.2": 8.26, "-0.1": 7.84, "+0.1": 5.99, "+0.2": 4.37}, "conductivity_over_the_bulk's_if_all_states_had_one_lifetime": 0.59}, "[011]": {"in_quanta_of_2e2_over_h_per_nm_of_width": 6.91, "per_area_of_the_cross_section_per_fOhm_m2": 1.08, "the_bulk's_per_fOhm_m2": 1.7, "over_the_bulk's": 0.634, "quanta_with_the_chemical_potential_shifted_by_eV": {"-0.2": 7.99, "-0.1": 7.6, "+0.1": 5.94, "+0.2": 4.57}, "conductivity_over_the_bulk's_if_all_states_had_one_lifetime": 0.59}}, "density_of_states_at_the_chemical_potential_per_eV_and_atom_of_the_conductor": 0.785, "the_bulk's_density_of_states": 1.22, "work_function_eV": 3.71, "excess_energy_eV_per_atom": 1.207, "excess_energy_per_nominal_surface_J_m2": 2.65}, "PBEsol": {"lengths_scaled_by": 0.992, "ballistic_conductance_along": {"[001]": {"in_quanta_of_2e2_over_h_per_nm_of_width": 7.08, "per_area_of_the_cross_section_per_fOhm_m2": 1.11, "the_bulk's_per_fOhm_m2": 1.85, "over_the_bulk's": 0.602, "quanta_with_the_chemical_potential_shifted_by_eV": {"-0.2": 8.58, "-0.1": 8.11, "+0.1": 5.72, "+0.2": 4.18}, "conductivity_over_the_bulk's_if_all_states_had_one_lifetime": 0.563}, "[011]": {"in_quanta_of_2e2_over_h_per_nm_of_width": 7.05, "per_area_of_the_cross_section_per_fOhm_m2": 1.11, "the_bulk's_per_fOhm_m2": 1.79, "over_the_bulk's": 0.619, "quanta_with_the_chemical_potential_shifted_by_eV": {"-0.2": 8.42, "-0.1": 7.99, "+0.1": 5.91, "+0.2": 4.52}, "conductivity_over_the_bulk's_if_all_states_had_one_lifetime": 0.563}}, "density_of_states_at_the_chemical_potential_per_eV_and_atom_of_the_conductor": 0.811, "the_bulk's_density_of_states": 1.26, "work_function_eV": 3.85, "excess_energy_eV_per_atom": 1.226, "excess_energy_per_nominal_surface_J_m2": 2.73}, "RPBE": {"lengths_scaled_by": 1.0092, "ballistic_conductance_along": {"[001]": {"in_quanta_of_2e2_over_h_per_nm_of_width": 7.0, "per_area_of_the_cross_section_per_fOhm_m2": 1.08, "the_bulk's_per_fOhm_m2": 1.74, "over_the_bulk's": 0.621, "quanta_with_the_chemical_potential_shifted_by_eV": {"-0.2": 8.39, "-0.1": 7.92, "+0.1": 5.58, "+0.2": 3.95}, "conductivity_over_the_bulk's_if_all_states_had_one_lifetime": 0.582}, "[011]": {"in_quanta_of_2e2_over_h_per_nm_of_width": 6.91, "per_area_of_the_cross_section_per_fOhm_m2": 1.07, "the_bulk's_per_fOhm_m2": 1.68, "over_the_bulk's": 0.635, "quanta_with_the_chemical_potential_shifted_by_eV": {"-0.2": 8.16, "-0.1": 7.73, "+0.1": 5.72, "+0.2": 4.29}, "conductivity_over_the_bulk's_if_all_states_had_one_lifetime": 0.582}}, "density_of_states_at_the_chemical_potential_per_eV_and_atom_of_the_conductor": 0.874, "the_bulk's_density_of_states": 1.33, "work_function_eV": 3.59, "excess_energy_eV_per_atom": 1.082, "excess_energy_per_nominal_surface_J_m2": 2.33}, "PBEsol+SOC": {"lengths_scaled_by": 0.992, "ballistic_conductance_along": {"[001]": {"in_quanta_of_2e2_over_h_per_nm_of_width": 6.32, "per_area_of_the_cross_section_per_fOhm_m2": 0.995, "the_bulk's_per_fOhm_m2": 1.86, "over_the_bulk's": 0.534, "quanta_with_the_chemical_potential_shifted_by_eV": {"-0.2": 8.35, "-0.1": 7.72, "+0.1": 4.27, "+0.2": 3.38}, "conductivity_over_the_bulk's_if_all_states_had_one_lifetime": 0.426}, "[011]": {"in_quanta_of_2e2_over_h_per_nm_of_width": 6.46, "per_area_of_the_cross_section_per_fOhm_m2": 1.02, "the_bulk's_per_fOhm_m2": 1.8, "over_the_bulk's": 0.563, "quanta_with_the_chemical_potential_shifted_by_eV": {"-0.2": 8.25, "-0.1": 7.67, "+0.1": 4.61, "+0.2": 3.73}, "conductivity_over_the_bulk's_if_all_states_had_one_lifetime": 0.426}}, "density_of_states_at_the_chemical_potential_per_eV_and_atom_of_the_conductor": 0.949, "the_bulk's_density_of_states": 1.3}}, "agreement_on_the_conductance_per_area": {"[001]": {"range_across_methods_as_percent_of_their_mean": 11, "it_is": "below the bulk's in every method"}, "[011]": {"range_across_methods_as_percent_of_their_mean": 9, "it_is": "below the bulk's in every method"}}, "inside_the_film": {"about": "In r²SCAN. The shares of the conductance along [001] weigh each state by its projections on the atoms' spheres, which favour d orbitals.", "layers": 3, "spacings_of_the_top_layers_in_the_bulk_and_here_A": [[1.654, 1.424], [1.654, 1.424]], "percent_of_the_conductance_by_layer_from_the_top": [["Ta", 36.9], ["Ta", 26.1], ["Ta", 36.9]]}, "structure_in_r²SCAN": {"repeat_A": [[3.3087, 0.0, 0.0], [0.0, 3.3087, 0.0]], "currents'_directions": {"[001]": [1.0, 0.0, 0.0], "[011]": [0.707, -0.707, 0.0]}, "atoms_A": [["Ta", 0.0, 0.0, 7.726], ["Ta", 1.654, 1.654, 9.15], ["Ta", 0.0, 0.0, 10.574]]}, "run_times": ["r²SCAN relaxation of a bulk crystal, in VASP, 2 runs (1 atoms): 11 to 31 s each on 16 vCPUs (AMD EPYC, Intel Xeon).", "r²SCAN bands of a bulk crystal, in VASP (1 atoms): 319 s on 16 vCPUs (Intel Xeon).", "PBEsol relaxation of a bulk crystal, in VASP, 2 runs (1 atoms): 5 to 12 s each on 16 vCPUs (AMD EPYC, Intel Xeon).", "PBEsol bands of a bulk crystal, in VASP (1 atoms): 77 s on 16 vCPUs (AMD EPYC).", "RPBE relaxation of a bulk crystal, in VASP, 2 runs (1 atoms): 8 to 14 s each on 16 vCPUs (AMD EPYC).", "RPBE bands of a bulk crystal, in VASP (1 atoms): 88 s on 16 vCPUs (AMD EPYC).", "PBEsol bands with spin–orbit coupling of a bulk crystal, in VASP (1 atoms): 309 s on 16 vCPUs (Intel Xeon).", "PBEsol relaxation of a film, in VASP, 2 runs (3 atoms): 43 to 150 s each on 16 vCPUs (AMD EPYC, Intel Xeon).", "r²SCAN relaxation of a film, in VASP (3 atoms): 126 s on 16 vCPUs (Intel Xeon).", "r²SCAN single point of a film, in VASP, 2 runs (3 atoms): 148 to 176 s each on 16 vCPUs (AMD EPYC).", "r²SCAN bands of a film, in VASP (3 atoms): 355 s on 16 vCPUs (AMD EPYC).", "r²SCAN single point of a bulk crystal, in VASP (1 atoms): 56 s on 16 vCPUs (AMD EPYC).", "PBEsol bands of a film, in VASP (3 atoms): 194 s on 16 vCPUs (AMD EPYC).", "PBEsol single point of a bulk crystal, in VASP (1 atoms): 28 s on 16 vCPUs (Intel Xeon).", "RPBE bands of a film, in VASP (3 atoms): 73 s on 16 vCPUs (AMD EPYC).", "RPBE single point of a bulk crystal, in VASP (1 atoms): 21 s on 16 vCPUs (AMD EPYC).", "PBEsol bands with spin–orbit coupling of a film, in VASP (3 atoms): 632 s on 16 vCPUs (AMD EPYC)."]}